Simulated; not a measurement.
{"series": "Thermal ALD on ε-TaN(10-11) from TaCp(CO)4", "what_changes": "the co-reactant", "about": "These values are gathered from the members' own records, and the series may have further members that aren't given here. A pair of members is compared in the methods that have both. The methods disagree on it if two put it in opposite orders, each by more than any stated margin, and it's otherwise too close to tell if one is within that margin. Signs are counted likewise. A percentage is null where the mean size is within the margin. Agreement between methods doesn't show that they're right.", "quantities": [{"quantity": "the lowest temperature at which the film grows, limited or not, in K", "methods_and_checks": ["Our own mean-field simulations of thermal ALD on one face of the film, every 25 °C from 50 to 650 °C, with rate constants from plane-wave DFT: rev-vdW-DF2's structures and vibrations, and each functional's single points. Doses are 10 Pa of the precursor for 2 s and 100 Pa of each co-reactant for 10 s. optB88-vdW is close kin to rev-vdW-DF2, and RPBE has no dispersion, which can give a molecule a false barrier to landing. The model has only the film's own surface and buries free carbon only where a quantity says so, so it can miss the decomposition that ends a real window. It assumes that by-products never return, so that an uphill cycle can run, that a dose of Si or B limits itself, and that just one layer of a compound film can react in a cycle, and mixes freely. It also assumes that H and a co-reactant's own species don't crowd the precursor's, though in DFT's layers they do. Many windows rest on that, so a note gives rev-vdW-DF2's value with shared crowding where it differs. Each cycle has its own list of steps, whose choice can change a carbon-bearing precursor's growth hundreds of times, and decide whether there is any. A full layer can jam, since a step's products need their whole size in it, which can give a false lack of growth. Growth can be very sensitive to those sizes: making one residue 7% smaller cut one cycle's a hundredfold, and giving fragments that differ only in H their own sizes, in place of one, moved some onsets by over 200 K, in several functionals alike. Growth counts as the film's where it's near its composition, the precursor doesn't go on depositing with its residues, and no one foreign solid stays favoured, with over one atom a nm² of its foreign elements on the face, through all the doses (in unlimited growth, the precursor's) of the last cycle, or of most of the last ones where they swing. One usually is after some dose, so a real film may be impure. Growth doesn't count as self-limited where a longer dose of the precursor, or of a co-reactant with Al or Zn, was found to raise the deposit steeply, to several layers. All four functionals put every checked deposition from a halide, a carbonyl or RuO4 too far uphill, by about half of its enthalpy's mean size, so a lack of growth, or etching, may be false even where they agree. This model missed our pass mark against published processes (70% of each outcome right, and temperatures within 50 K, better than guessing their median and 75% in order). So did an earlier version, whose cases guided its changes. It ran at its own doses, on flat faces, and is fitted to no case, but wasn't built blind to any. Growth counted, self-limited or not, at any temperature that the paper tried, unless one foreign solid stayed favoured. The figures are rev-vdW-DF2's. Its new cases are too few for a pass. Of 6 processes that grew the metal, it grew it in 3, but all of those are just old cases with one more dose. In 6 that grew an oxide or a nitride, it grew no metal, but nothing else either. For 7 precursors, its temperatures of decomposition were a mean 219 K from the published ones (42% of the absolute temperature; +162 K with its sign), or 120 K (23%; +40 K) if their carbon can become graphite, against 85 K for guessing their median. Many of the published ones are only upper bounds, and one is disputed. On the old cases, which are no test of the changes, it grew the metal in 19 of the 24 that did (RPBE in 4, and rev-vdW-DF2 in 2 if every adsorbate crowds every other), and wrongly in 3 of the 11 that didn't. It was off by 78 K (16%; +58 K) in 18 lowest reported temperatures of growth, against 47 K for guessing, and by 267 K (50%; +255 K) in 8 of decomposition, or 126 K (24%; +37 K) with graphite, against 86 K. Temperatures outside 50 to 650 °C count as those ends, and without graphite 9 of the 15 precursors didn't decompose below 650 °C. Most of the processes that grew the metal burn the ligands of Ru, Rh or Ir, and none confirms the model's growth from a chloride, or of a silicide or an aluminide. The model also missed our pass mark on published processes for Co, Cu, Ni, Pt, W and four nitrides, with no silicide or aluminide among them. They were listed beforehand, but the model was then changed after runs on closely related cycles, and a few weren't calculated. In rev-vdW-DF2 it grew the metal in 13 of 15 that did (7 if every adsorbate crowds every other, and 4 in RPBE), though two of those were only a Cu precursor's own decomposition. The count stayed at 13 until more of nitrogen's steps were added, which made it 14, but that came after these results had been seen, so the gain is no test. It grew the metal in just 2 of 12 more that had been set aside as poorer tests. It grew a conducting nitride in 2 of 10 that did, and only from 450 °C. Of 28 that gave an oxide, another nitride or nothing, it wrongly grew the conductor in 11 (4 with that crowding), and nothing in 14. With O₂ or O₃ as the only co-reactant, all 12 processes of Co, Cu, Ni and W really gave oxides, but it gave the metal in 7. It was off by a mean 122 K (23% of the absolute temperature; +89 K with its sign) in 11 lowest reported temperatures of growth, most of all on the nitrides, against 79 K for guessing their median. In 11 temperatures of decomposition, many only bounds and none on Cu or Ni, it was off by 264 K (51%; +264 K), or 135 K (26%; +84 K) with graphite, against 66 K. Those figures count as 650 °C the 2 that didn't grow below that, and the 7 that didn't decompose (1 with graphite)."], "members": [{"member": "(CH3)2NNH2", "note": "None up to 923 K in rev-vdW-DF2, r²SCAN+rVV10, optB88-vdW and RPBE. On a nitride the model has only some of the states through which a real cycle may run, and the metal has to lose its halogens and organic ligands before it joins the film. That can decide the outcome, so a lack of growth may be false. As the precursor lands, a ligand already lets go of much of its hold on the metal, so its binding includes that, and its first barriers aren't those of the whole molecule. Whether a search finds such a form is partly chance, and can make similar precursors' binding differ by over 2 eV. The precursor's carbon has no sink in the model's main runs, so any that stays shuts the face, and limits the growth by assumption. A lack of deposition by the precursor alone, or a window's upper end, is therefore no sign that it's stable. In the other limit, if its carbon can also become graphite with no barrier, which may be too easy, the precursor alone first goes on depositing at 600 °C in rev-vdW-DF2. Only bare C atoms and chains become graphite, so any other fragments can jam the face, and delay that by over 100 K."}, {"member": "(CH3)3CNH2", "note": "None up to 923 K in rev-vdW-DF2, r²SCAN+rVV10, optB88-vdW and RPBE. On a nitride the model has only some of the states through which a real cycle may run, and the metal has to lose its halogens and organic ligands before it joins the film. That can decide the outcome, so a lack of growth may be false. As the precursor lands, a ligand already lets go of much of its hold on the metal, so its binding includes that, and its first barriers aren't those of the whole molecule. Whether a search finds such a form is partly chance, and can make similar precursors' binding differ by over 2 eV. The precursor's carbon has no sink in the model's main runs, so any that stays shuts the face, and limits the growth by assumption. A lack of deposition by the precursor alone, or a window's upper end, is therefore no sign that it's stable. In the other limit, if its carbon can also become graphite with no barrier, which may be too easy, the precursor alone first goes on depositing at 600 °C in rev-vdW-DF2. Only bare C atoms and chains become graphite, so any other fragments can jam the face, and delay that by over 100 K."}, {"member": "H2 and then NH3", "note": "With shared crowding, 873 K. The cycles already deposit from 723 K in optB88-vdW (solid C), and only the favouring of that solid keeps this from counting. How much of it would form wasn't calculated. At 500 °C rev-vdW-DF2 favours solid C after TaCp(CO)4, by 0.65 eV an atom; and TaC after H2, by 0.20 eV an atom; and C after NH3, by 0.66 eV an atom. The model keeps such atoms on top, for another dose to remove, so a real film may be less pure, or that solid. On a nitride the model has only some of the states through which a real cycle may run, and the metal has to lose its halogens and organic ligands before it joins the film. That can decide the outcome, so a lack of growth may be false. As the precursor lands, a ligand already lets go of much of its hold on the metal, so its binding includes that, and its first barriers aren't those of the whole molecule. Whether a search finds such a form is partly chance, and can make similar precursors' binding differ by over 2 eV. The precursor's carbon has no sink in the model's main runs, so any that stays shuts the face, and limits the growth by assumption. A lack of deposition by the precursor alone, or a window's upper end, is therefore no sign that it's stable. In the other limit, if its carbon can also become graphite with no barrier, which may be too easy, the precursor alone first goes on depositing at 600 °C in rev-vdW-DF2. Only bare C atoms and chains become graphite, so any other fragments can jam the face, and delay that by over 100 K. In rev-vdW-DF2 at 375 to 400 °C a dose converts or removes nearly all of the main solid in the one layer within reach, so with a deeper reach it might go on.", "rev-vdW-DF2": 773.0, "r²SCAN+rVV10": 798.0, "optB88-vdW": 748.0, "RPBE": 823.0}, {"member": "N2H4", "note": "None up to 923 K in RPBE. With shared crowding, 898 K. At 500 °C rev-vdW-DF2 favours solid C after TaCp(CO)4, by 0.65 eV an atom. The model keeps such atoms on top, for another dose to remove, so a real film may be less pure, or that solid. On a nitride the model has only some of the states through which a real cycle may run, and the metal has to lose its halogens and organic ligands before it joins the film. That can decide the outcome, so a lack of growth may be false. As the precursor lands, a ligand already lets go of much of its hold on the metal, so its binding includes that, and its first barriers aren't those of the whole molecule. Whether a search finds such a form is partly chance, and can make similar precursors' binding differ by over 2 eV. The precursor's carbon has no sink in the model's main runs, so any that stays shuts the face, and limits the growth by assumption. A lack of deposition by the precursor alone, or a window's upper end, is therefore no sign that it's stable. In the other limit, if its carbon can also become graphite with no barrier, which may be too easy, the precursor alone first goes on depositing at 600 °C in rev-vdW-DF2. Only bare C atoms and chains become graphite, so any other fragments can jam the face, and delay that by over 100 K. In rev-vdW-DF2 at 375 to 400 °C a dose converts or removes nearly all of the main solid in the one layer within reach, so with a deeper reach it might go on.", "rev-vdW-DF2": 773.0, "r²SCAN+rVV10": 823.0, "optB88-vdW": 748.0}, {"member": "NH3", "note": "None up to 923 K in RPBE. With shared crowding, none. The cycles already deposit from 773 K in rev-vdW-DF2 (solid C) and 748 K in optB88-vdW (solid C), and only the favouring of that solid keeps this from counting. How much of it would form wasn't calculated. On a nitride the model has only some of the states through which a real cycle may run, and the metal has to lose its halogens and organic ligands before it joins the film. That can decide the outcome, so a lack of growth may be false. As the precursor lands, a ligand already lets go of much of its hold on the metal, so its binding includes that, and its first barriers aren't those of the whole molecule. Whether a search finds such a form is partly chance, and can make similar precursors' binding differ by over 2 eV. The precursor's carbon has no sink in the model's main runs, so any that stays shuts the face, and limits the growth by assumption. A lack of deposition by the precursor alone, or a window's upper end, is therefore no sign that it's stable. In the other limit, if its carbon can also become graphite with no barrier, which may be too easy, the precursor alone first goes on depositing at 600 °C in rev-vdW-DF2. Only bare C atoms and chains become graphite, so any other fragments can jam the face, and delay that by over 100 K. In rev-vdW-DF2 at 375 to 400 °C a dose converts or removes nearly all of the main solid in the one layer within reach, so with a deeper reach it might go on.", "rev-vdW-DF2": 898.0, "r²SCAN+rVV10": 823.0, "optB88-vdW": 898.0}, {"member": "NH3 and then H2", "note": "With shared crowding, 898 K. The cycles already deposit from 723 K in optB88-vdW (solid C), and only the favouring of that solid keeps this from counting. How much of it would form wasn't calculated. At 500 °C rev-vdW-DF2 favours solid C after TaCp(CO)4, by 0.69 eV an atom; and C after NH3, by 0.67 eV an atom; and TaC after H2, by 0.25 eV an atom. The model keeps such atoms on top, for another dose to remove, so a real film may be less pure, or that solid. On a nitride the model has only some of the states through which a real cycle may run, and the metal has to lose its halogens and organic ligands before it joins the film. That can decide the outcome, so a lack of growth may be false. As the precursor lands, a ligand already lets go of much of its hold on the metal, so its binding includes that, and its first barriers aren't those of the whole molecule. Whether a search finds such a form is partly chance, and can make similar precursors' binding differ by over 2 eV. The precursor's carbon has no sink in the model's main runs, so any that stays shuts the face, and limits the growth by assumption. A lack of deposition by the precursor alone, or a window's upper end, is therefore no sign that it's stable. In the other limit, if its carbon can also become graphite with no barrier, which may be too easy, the precursor alone first goes on depositing at 600 °C in rev-vdW-DF2. Only bare C atoms and chains become graphite, so any other fragments can jam the face, and delay that by over 100 K. In rev-vdW-DF2 at 350 to 400 °C a dose converts or removes nearly all of the main solid in the one layer within reach, so with a deeper reach it might go on.", "rev-vdW-DF2": 773.0, "r²SCAN+rVV10": 798.0, "optB88-vdW": 748.0, "RPBE": 823.0}], "agreement": {"margin": 25.0, "all methods but RPBE": {"on_each_member's_sign": {"agree": 4, "disagree": 0}, "on_each_pair's_order": {"agree": 0, "disagree": 0, "too_close_to_tell": 6}}, "all methods": {"on_each_member's_sign": {"agree": 4, "disagree": 0}, "on_each_pair's_order": {"agree": 0, "disagree": 0, "too_close_to_tell": 6}}, "r²SCAN+rVV10 against rev-vdW-DF2": {"on_each_member's_sign": {"agree": 4, "disagree": 0}, "on_each_pair's_order": {"agree": 0, "disagree": 0, "too_close_to_tell": 6}, "mean_difference": 6.25, "mean_absolute_difference_as_percent_of_the_mean_size": 5.4, "mean_absolute_difference_in_changes_between_members_as_percent_of_their_mean_size": 100.0}, "optB88-vdW against rev-vdW-DF2": {"on_each_member's_sign": {"agree": 4, "disagree": 0}, "on_each_pair's_order": {"agree": 3, "disagree": 0, "too_close_to_tell": 3}, "mean_difference": -18.8, "mean_absolute_difference_as_percent_of_the_mean_size": 2.3, "mean_absolute_difference_in_changes_between_members_as_percent_of_their_mean_size": 20.0}, "RPBE against rev-vdW-DF2": {"on_each_member's_sign": {"agree": 2, "disagree": 0}, "on_each_pair's_order": {"agree": 0, "disagree": 0, "too_close_to_tell": 1}, "mean_difference": 50.0, "mean_absolute_difference_as_percent_of_the_mean_size": 6.5, "mean_absolute_difference_in_changes_between_members_as_percent_of_their_mean_size": null}}}, {"quantity": "the width of the film's window of self-limited growth up to 400 °C, in K (25 for each temperature in it)", "methods_and_checks": ["Our own mean-field simulations of thermal ALD on one face of the film, every 25 °C from 50 to 650 °C, with rate constants from plane-wave DFT: rev-vdW-DF2's structures and vibrations, and each functional's single points. Doses are 10 Pa of the precursor for 2 s and 100 Pa of each co-reactant for 10 s. optB88-vdW is close kin to rev-vdW-DF2, and RPBE has no dispersion, which can give a molecule a false barrier to landing. The model has only the film's own surface and buries free carbon only where a quantity says so, so it can miss the decomposition that ends a real window. It assumes that by-products never return, so that an uphill cycle can run, that a dose of Si or B limits itself, and that just one layer of a compound film can react in a cycle, and mixes freely. It also assumes that H and a co-reactant's own species don't crowd the precursor's, though in DFT's layers they do. Many windows rest on that, so a note gives rev-vdW-DF2's value with shared crowding where it differs. Each cycle has its own list of steps, whose choice can change a carbon-bearing precursor's growth hundreds of times, and decide whether there is any. A full layer can jam, since a step's products need their whole size in it, which can give a false lack of growth. Growth can be very sensitive to those sizes: making one residue 7% smaller cut one cycle's a hundredfold, and giving fragments that differ only in H their own sizes, in place of one, moved some onsets by over 200 K, in several functionals alike. Growth counts as the film's where it's near its composition, the precursor doesn't go on depositing with its residues, and no one foreign solid stays favoured, with over one atom a nm² of its foreign elements on the face, through all the doses (in unlimited growth, the precursor's) of the last cycle, or of most of the last ones where they swing. One usually is after some dose, so a real film may be impure. Growth doesn't count as self-limited where a longer dose of the precursor, or of a co-reactant with Al or Zn, was found to raise the deposit steeply, to several layers. All four functionals put every checked deposition from a halide, a carbonyl or RuO4 too far uphill, by about half of its enthalpy's mean size, so a lack of growth, or etching, may be false even where they agree. This model missed our pass mark against published processes (70% of each outcome right, and temperatures within 50 K, better than guessing their median and 75% in order). So did an earlier version, whose cases guided its changes. It ran at its own doses, on flat faces, and is fitted to no case, but wasn't built blind to any. Growth counted, self-limited or not, at any temperature that the paper tried, unless one foreign solid stayed favoured. The figures are rev-vdW-DF2's. Its new cases are too few for a pass. Of 6 processes that grew the metal, it grew it in 3, but all of those are just old cases with one more dose. In 6 that grew an oxide or a nitride, it grew no metal, but nothing else either. For 7 precursors, its temperatures of decomposition were a mean 219 K from the published ones (42% of the absolute temperature; +162 K with its sign), or 120 K (23%; +40 K) if their carbon can become graphite, against 85 K for guessing their median. Many of the published ones are only upper bounds, and one is disputed. On the old cases, which are no test of the changes, it grew the metal in 19 of the 24 that did (RPBE in 4, and rev-vdW-DF2 in 2 if every adsorbate crowds every other), and wrongly in 3 of the 11 that didn't. It was off by 78 K (16%; +58 K) in 18 lowest reported temperatures of growth, against 47 K for guessing, and by 267 K (50%; +255 K) in 8 of decomposition, or 126 K (24%; +37 K) with graphite, against 86 K. Temperatures outside 50 to 650 °C count as those ends, and without graphite 9 of the 15 precursors didn't decompose below 650 °C. Most of the processes that grew the metal burn the ligands of Ru, Rh or Ir, and none confirms the model's growth from a chloride, or of a silicide or an aluminide. The model also missed our pass mark on published processes for Co, Cu, Ni, Pt, W and four nitrides, with no silicide or aluminide among them. They were listed beforehand, but the model was then changed after runs on closely related cycles, and a few weren't calculated. In rev-vdW-DF2 it grew the metal in 13 of 15 that did (7 if every adsorbate crowds every other, and 4 in RPBE), though two of those were only a Cu precursor's own decomposition. The count stayed at 13 until more of nitrogen's steps were added, which made it 14, but that came after these results had been seen, so the gain is no test. It grew the metal in just 2 of 12 more that had been set aside as poorer tests. It grew a conducting nitride in 2 of 10 that did, and only from 450 °C. Of 28 that gave an oxide, another nitride or nothing, it wrongly grew the conductor in 11 (4 with that crowding), and nothing in 14. With O₂ or O₃ as the only co-reactant, all 12 processes of Co, Cu, Ni and W really gave oxides, but it gave the metal in 7. It was off by a mean 122 K (23% of the absolute temperature; +89 K with its sign) in 11 lowest reported temperatures of growth, most of all on the nitrides, against 79 K for guessing their median. In 11 temperatures of decomposition, many only bounds and none on Cu or Ni, it was off by 264 K (51%; +264 K), or 135 K (26%; +84 K) with graphite, against 66 K. Those figures count as 650 °C the 2 that didn't grow below that, and the 7 that didn't decompose (1 with graphite)."], "members": [{"member": "(CH3)2NNH2", "note": "On a nitride the model has only some of the states through which a real cycle may run, and the metal has to lose its halogens and organic ligands before it joins the film. That can decide the outcome, so a lack of growth may be false. As the precursor lands, a ligand already lets go of much of its hold on the metal, so its binding includes that, and its first barriers aren't those of the whole molecule. Whether a search finds such a form is partly chance, and can make similar precursors' binding differ by over 2 eV. The precursor's carbon has no sink in the model's main runs, so any that stays shuts the face, and limits the growth by assumption. A lack of deposition by the precursor alone, or a window's upper end, is therefore no sign that it's stable. In the other limit, if its carbon can also become graphite with no barrier, which may be too easy, the precursor alone first goes on depositing at 600 °C in rev-vdW-DF2. Only bare C atoms and chains become graphite, so any other fragments can jam the face, and delay that by over 100 K.", "rev-vdW-DF2": 0.0, "r²SCAN+rVV10": 0.0, "optB88-vdW": 0.0, "RPBE": 0.0}, {"member": "(CH3)3CNH2", "note": "On a nitride the model has only some of the states through which a real cycle may run, and the metal has to lose its halogens and organic ligands before it joins the film. That can decide the outcome, so a lack of growth may be false. As the precursor lands, a ligand already lets go of much of its hold on the metal, so its binding includes that, and its first barriers aren't those of the whole molecule. Whether a search finds such a form is partly chance, and can make similar precursors' binding differ by over 2 eV. The precursor's carbon has no sink in the model's main runs, so any that stays shuts the face, and limits the growth by assumption. A lack of deposition by the precursor alone, or a window's upper end, is therefore no sign that it's stable. In the other limit, if its carbon can also become graphite with no barrier, which may be too easy, the precursor alone first goes on depositing at 600 °C in rev-vdW-DF2. Only bare C atoms and chains become graphite, so any other fragments can jam the face, and delay that by over 100 K.", "rev-vdW-DF2": 0.0, "r²SCAN+rVV10": 0.0, "optB88-vdW": 0.0, "RPBE": 0.0}, {"member": "H2 and then NH3", "note": "On a nitride the model has only some of the states through which a real cycle may run, and the metal has to lose its halogens and organic ligands before it joins the film. That can decide the outcome, so a lack of growth may be false. As the precursor lands, a ligand already lets go of much of its hold on the metal, so its binding includes that, and its first barriers aren't those of the whole molecule. Whether a search finds such a form is partly chance, and can make similar precursors' binding differ by over 2 eV. The precursor's carbon has no sink in the model's main runs, so any that stays shuts the face, and limits the growth by assumption. A lack of deposition by the precursor alone, or a window's upper end, is therefore no sign that it's stable. In the other limit, if its carbon can also become graphite with no barrier, which may be too easy, the precursor alone first goes on depositing at 600 °C in rev-vdW-DF2. Only bare C atoms and chains become graphite, so any other fragments can jam the face, and delay that by over 100 K. In rev-vdW-DF2 at 375 to 400 °C a dose converts or removes nearly all of the main solid in the one layer within reach, so with a deeper reach it might go on.", "rev-vdW-DF2": 0.0, "r²SCAN+rVV10": 0.0, "optB88-vdW": 0.0, "RPBE": 0.0}, {"member": "N2H4", "note": "On a nitride the model has only some of the states through which a real cycle may run, and the metal has to lose its halogens and organic ligands before it joins the film. That can decide the outcome, so a lack of growth may be false. As the precursor lands, a ligand already lets go of much of its hold on the metal, so its binding includes that, and its first barriers aren't those of the whole molecule. Whether a search finds such a form is partly chance, and can make similar precursors' binding differ by over 2 eV. The precursor's carbon has no sink in the model's main runs, so any that stays shuts the face, and limits the growth by assumption. A lack of deposition by the precursor alone, or a window's upper end, is therefore no sign that it's stable. In the other limit, if its carbon can also become graphite with no barrier, which may be too easy, the precursor alone first goes on depositing at 600 °C in rev-vdW-DF2. Only bare C atoms and chains become graphite, so any other fragments can jam the face, and delay that by over 100 K. In rev-vdW-DF2 at 375 to 400 °C a dose converts or removes nearly all of the main solid in the one layer within reach, so with a deeper reach it might go on.", "rev-vdW-DF2": 0.0, "r²SCAN+rVV10": 0.0, "optB88-vdW": 0.0, "RPBE": 0.0}, {"member": "NH3", "note": "On a nitride the model has only some of the states through which a real cycle may run, and the metal has to lose its halogens and organic ligands before it joins the film. That can decide the outcome, so a lack of growth may be false. As the precursor lands, a ligand already lets go of much of its hold on the metal, so its binding includes that, and its first barriers aren't those of the whole molecule. Whether a search finds such a form is partly chance, and can make similar precursors' binding differ by over 2 eV. The precursor's carbon has no sink in the model's main runs, so any that stays shuts the face, and limits the growth by assumption. A lack of deposition by the precursor alone, or a window's upper end, is therefore no sign that it's stable. In the other limit, if its carbon can also become graphite with no barrier, which may be too easy, the precursor alone first goes on depositing at 600 °C in rev-vdW-DF2. Only bare C atoms and chains become graphite, so any other fragments can jam the face, and delay that by over 100 K. In rev-vdW-DF2 at 375 to 400 °C a dose converts or removes nearly all of the main solid in the one layer within reach, so with a deeper reach it might go on.", "rev-vdW-DF2": 0.0, "r²SCAN+rVV10": 0.0, "optB88-vdW": 0.0, "RPBE": 0.0}, {"member": "NH3 and then H2", "note": "On a nitride the model has only some of the states through which a real cycle may run, and the metal has to lose its halogens and organic ligands before it joins the film. That can decide the outcome, so a lack of growth may be false. As the precursor lands, a ligand already lets go of much of its hold on the metal, so its binding includes that, and its first barriers aren't those of the whole molecule. Whether a search finds such a form is partly chance, and can make similar precursors' binding differ by over 2 eV. The precursor's carbon has no sink in the model's main runs, so any that stays shuts the face, and limits the growth by assumption. A lack of deposition by the precursor alone, or a window's upper end, is therefore no sign that it's stable. In the other limit, if its carbon can also become graphite with no barrier, which may be too easy, the precursor alone first goes on depositing at 600 °C in rev-vdW-DF2. Only bare C atoms and chains become graphite, so any other fragments can jam the face, and delay that by over 100 K. In rev-vdW-DF2 at 350 to 400 °C a dose converts or removes nearly all of the main solid in the one layer within reach, so with a deeper reach it might go on.", "rev-vdW-DF2": 0.0, "r²SCAN+rVV10": 0.0, "optB88-vdW": 0.0, "RPBE": 0.0}], "agreement": {"margin": 25.0, "all methods but RPBE": {"on_each_member's_sign": {"agree": 0, "disagree": 0, "too_close_to_tell": 6}, "on_each_pair's_order": {"agree": 0, "disagree": 0, "too_close_to_tell": 15}}, "all methods": {"on_each_member's_sign": {"agree": 0, "disagree": 0, "too_close_to_tell": 6}, "on_each_pair's_order": {"agree": 0, "disagree": 0, "too_close_to_tell": 15}}, "r²SCAN+rVV10 against rev-vdW-DF2": {"on_each_member's_sign": {"agree": 0, "disagree": 0, "too_close_to_tell": 6}, "on_each_pair's_order": {"agree": 0, "disagree": 0, "too_close_to_tell": 15}, "mean_difference": 0.0, "mean_absolute_difference_as_percent_of_the_mean_size": null, "mean_absolute_difference_in_changes_between_members_as_percent_of_their_mean_size": null}, "optB88-vdW against rev-vdW-DF2": {"on_each_member's_sign": {"agree": 0, "disagree": 0, "too_close_to_tell": 6}, "on_each_pair's_order": {"agree": 0, "disagree": 0, "too_close_to_tell": 15}, "mean_difference": 0.0, "mean_absolute_difference_as_percent_of_the_mean_size": null, "mean_absolute_difference_in_changes_between_members_as_percent_of_their_mean_size": null}, "RPBE against rev-vdW-DF2": {"on_each_member's_sign": {"agree": 0, "disagree": 0, "too_close_to_tell": 6}, "on_each_pair's_order": {"agree": 0, "disagree": 0, "too_close_to_tell": 15}, "mean_difference": 0.0, "mean_absolute_difference_as_percent_of_the_mean_size": null, "mean_absolute_difference_in_changes_between_members_as_percent_of_their_mean_size": null}}}]}